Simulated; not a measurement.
{"material": "amorphous Hf₀.₆Y₀.₄O₁.₈ on GaN", "family": "amorphous insulators on GaN and silicon carbide", "design": {"channel": "GaN", "host": "Hf", "guest": "Y", "share": 0.4, "nitrogen": 0}, "what": "one cell of amorphous Hf₀.₆Y₀.₄O₁.₈", "formula": "Hf21Y14O63", "method": "Quenched from the melt with the learned potential PET-MAD, which also gave the vibrations, and relaxed with its cell in r²SCAN (our DFT code). The gap with vibrations is from one snapshot, so its difference from the gap at rest is noisy. A gap is at Γ. It passes over one filled level for every 20 anions, and up to as many empty ones that are spread over fewer than ten atoms. The optical permittivity is from r²SCAN in VASP.", "check_against_measurements": {"summary": "Barriers for holes were compared with 18 photoemission values from three groups, mostly of simple oxides on GaN. A change of insulator within one group's values was 0.63 eV off, against 1.03 eV for predicting no change, but among the metal oxides alone it was hardly better than predicting no change. Barriers for electrons failed the same check (1.6 eV off, no better than no change), and oxynitrides, the interface's own dipole and the other properties are unchecked.", "properties": {"barrier for holes": {"bar": "missed, with an error in a change of 0.63 eV, where 0.5 was allowed and predicting no change gives 1.03", "least_change_taken_as_resolved": "0.65 eV"}}, "failed": {"barrier for electrons": "an error in a change of 1.63 eV, against a bar of 0.50 and 1.60 for predicting no change"}}, "known_limit": "Against 12 measured cases on GaN and SiC, ten of this method's conduction edges were within about 0.8 eV, as often high as low. MgO's was about 3 eV too low, and that of an oxide of Al and Ti 1.5 eV too high. So a change in the barrier for electrons between insulators was no better than predicting none.", "caveats": ["By our own rule, a cell is partly crystallised if its cations' strongest Bragg peak is over half a perfect crystal's. Glassy ones have 0.15 to 0.4 of it, and some lie between.", "The hybrid's gaps of these glasses can miss those of real films by about 2 eV either way. Silica's is 9.9 eV against a measured 8.9 (Afanas'ev and Stesmans, 2000), and MgO's barriers on GaN are 2.3 eV for holes and 0.1 for electrons, against a measured 1.2 and 2.8 (Supardan and colleagues, 2019)."], "quench_ps": 13.8, "partly_crystallised": false, "density_g_cm3": 6.99, "optical_permittivity_zz": 3.814, "gap_ev": {"r2scan": 4.444, "hse06": 5.475, "dielectric_dependent_pbe0": 6.335, "dielectric_dependent_pbe0_with_vibrations": 6.132}, "cations": {"Hf": {"anions_around": 5.952, "median_bond_angstrom": 2.092}, "Y": {"anions_around": 6.357, "median_bond_angstrom": 2.287}}, "largest_force_left_ev_angstrom": 0.021, "structure_from_learned_potential": {"lattice_angstrom": [[11.215, 0.0, 0.0], [0.0, 11.215, 0.0], [0.0, 0.0, 11.215]], "sites_fractional": [["O", 0.0875, 0.6184, 0.3694], ["Hf", 0.2291, 0.6382, 0.2191], ["Hf", 0.5106, 0.4025, 0.1479], ["O", 0.4888, 0.3307, 0.3184], ["Hf", 0.8056, 0.421, 0.1649], ["Hf", 0.1021, 0.7147, 0.9811], ["O", 0.914, 0.7737, 0.9725], ["O", 0.3092, 0.4474, 0.5341], ["Y", 0.1007, 0.099, 0.9036], ["O", 0.2888, 0.7374, 0.3578], ["O", 0.9744, 0.3717, 0.5374], ["O", 0.8834, 0.5509, 0.2522], ["O", 0.3754, 0.9087, 0.8291], ["O", 0.2801, 0.7504, 0.0653], ["Y", 0.8614, 0.1761, 0.728], ["Y", 0.4236, 0.9419, 0.4864], ["O", 0.4196, 0.5861, 0.168], ["O", 0.2897, 0.9896, 0.1408], ["O", 0.7051, 0.2528, 0.8219], ["Hf", 0.8326, 0.6028, 0.8825], ["O", 0.2599, 0.6677, 0.837], ["Hf", 0.583, 0.6795, 0.2558], ["O", 0.0301, 0.0397, 0.0727], ["O", 0.1894, 0.5434, 0.038], ["O", 0.8834, 0.4617, 0.7758], ["O", 0.3878, 0.2774, 0.0896], ["O", 0.5449, 0.82, 0.1513], ["O", 0.017, 0.1046, 0.4127], ["O", 0.998, 0.0419, 0.6574], ["Hf", 0.2426, 0.8315, 0.75], ["O", 0.5447, 0.0404, 0.8837], ["Hf", 0.4294, 0.0747, 0.7589], ["O", 0.6399, 0.5204, 0.2067], ["Hf", 0.8929, 0.9319, 0.0551], ["O", 0.7717, 0.3165, 0.3265], ["O", 0.1647, 0.28, 0.9928], ["O", 0.5025, 0.0647, 0.354], ["Y", 0.126, 0.9978, 0.243], ["Hf", 0.2868, 0.5448, 0.6858], ["O", 0.2772, 0.986, 0.6409], ["O", 0.9276, 0.8917, 0.2332], ["Y", 0.8732, 0.9737, 0.4197], ["Hf", 0.3298, 0.3048, 0.9189], ["O", 0.4687, 0.541, 0.699], ["Y", 0.1398, 0.4378, 0.4363], ["Y", 0.0469, 0.4101, 0.8935], ["O", 0.5223, 0.0655, 0.1235], ["Hf", 0.1257, 0.3413, 0.1627], ["O", 0.2275, 0.4596, 0.2606], ["O", 0.0702, 0.7168, 0.1621], ["Y", 0.659, 0.1423, 0.9918], ["Y", 0.6257, 0.1883, 0.4494], ["O", 0.4969, 0.716, 0.9185], ["O", 0.2389, 0.4225, 0.8072], ["O", 0.8598, 0.6728, 0.4827], ["O", 0.8038, 0.17, 0.5385], ["Y", 0.3703, 0.1431, 0.2329], ["Hf", 0.1644, 0.7288, 0.4893], ["O", 0.7892, 0.5354, 0.0291], ["Y", 0.9149, 0.875, 0.7424], ["O", 0.6663, 0.5296, 0.8134], ["O", 0.3037, 0.7232, 0.6102], ["Y", 0.4234, 0.9126, 0.0233], ["O", 0.8743, 0.0171, 0.8737], ["Hf", 0.9277, 0.7044, 0.2999], ["O", 0.1806, 0.1917, 0.2297], ["Hf", 0.6168, 0.9673, 0.2408], ["Hf", 0.9092, 0.259, 0.4174], ["O", 0.4504, 0.4504, 0.9637], ["Hf", 0.5959, 0.3736, 0.7559], ["Hf", 0.1264, 0.0021, 0.5373], ["Hf", 0.6895, 0.7615, 0.4963], ["O", 0.6067, 0.352, 0.5804], ["O", 0.5646, 0.779, 0.623], ["O", 0.0941, 0.8325, 0.6329], ["O", 0.7639, 0.7302, 0.7688], ["Hf", 0.5788, 0.6796, 0.7673], ["O", 0.5107, 0.0785, 0.5975], ["O", 0.7462, 0.7585, 0.2989], ["Y", 0.9262, 0.5394, 0.6093], ["O", 0.287, 0.1373, 0.8565], ["O", 0.1141, 0.8708, 0.8746], ["O", 0.7955, 0.8886, 0.5717], ["O", 0.6556, 0.3153, 0.0927], ["Hf", 0.3669, 0.6093, 0.9823], ["O", 0.257, 0.0222, 0.4067], ["O", 0.0127, 0.241, 0.8129], ["O", 0.0235, 0.3441, 0.3103], ["O", 0.5815, 0.6192, 0.4278], ["O", 0.019, 0.61, 0.8634], ["O", 0.962, 0.3678, 0.0789], ["O", 0.7377, 0.9964, 0.0964], ["Y", 0.4902, 0.4586, 0.4698], ["O", 0.1183, 0.5757, 0.5964], ["O", 0.0667, 0.8696, 0.4178], ["O", 0.4574, 0.2661, 0.7897], ["O", 0.7353, 0.0641, 0.3346], ["O", 0.5706, 0.8496, 0.3875]]}, "structure_after_r2scan": {"lattice_angstrom": [[11.524, -0.405, -0.067], [-0.405, 11.175, 0.179], [-0.067, 0.179, 11.086]], "sites_fractional": [["O", 0.0843, 0.6366, 0.3483], ["Hf", 0.2131, 0.6439, 0.2031], ["Hf", 0.5217, 0.4029, 0.1754], ["O", 0.5056, 0.3081, 0.3385], ["Hf", 0.8111, 0.4226, 0.1657], ["Hf", 0.0686, 0.7101, 0.9467], ["O", 0.8872, 0.7542, 0.9453], ["O", 0.3023, 0.4549, 0.5384], ["Y", 0.1099, 0.097, 0.8553], ["O", 0.292, 0.7272, 0.3443], ["O", 0.9822, 0.3933, 0.5461], ["O", 0.8945, 0.5796, 0.2043], ["O", 0.3464, 0.931, 0.8431], ["O", 0.3379, 0.7126, 0.0901], ["Y", 0.8543, 0.1628, 0.741], ["Y", 0.4428, 0.9057, 0.5089], ["O", 0.4635, 0.5427, 0.2805], ["O", 0.2989, 0.9634, 0.1282], ["O", 0.7168, 0.2411, 0.8379], ["Hf", 0.8066, 0.588, 0.866], ["O", 0.22, 0.6894, 0.8274], ["Hf", 0.5952, 0.6679, 0.2713], ["O", 0.0231, 0.0297, 0.0291], ["O", 0.1556, 0.5665, 0.0186], ["O", 0.8022, 0.4611, 0.732], ["O", 0.4174, 0.2619, 0.0972], ["O", 0.5721, 0.8051, 0.151], ["O", 0.9947, 0.1044, 0.4416], ["O", 0.0027, 0.0498, 0.6847], ["Hf", 0.227, 0.8543, 0.7414], ["O", 0.5372, 0.0379, 0.8924], ["Hf", 0.4233, 0.0951, 0.7774], ["O", 0.6654, 0.5343, 0.1825], ["Hf", 0.8728, 0.931, 0.0249], ["O", 0.8048, 0.3361, 0.3284], ["O", 0.1826, 0.317, 0.01], ["O", 0.496, 0.0388, 0.3651], ["Y", 0.123, 0.9579, 0.1864], ["Hf", 0.2908, 0.5725, 0.6685], ["O", 0.2305, 0.0372, 0.6773], ["O", 0.9249, 0.8748, 0.1931], ["Y", 0.8731, 0.9704, 0.3681], ["Hf", 0.347, 0.3224, 0.9393], ["O", 0.4683, 0.5759, 0.6552], ["Y", 0.1412, 0.4617, 0.4351], ["Y", 0.0241, 0.4047, 0.9379], ["O", 0.5244, 0.0433, 0.1328], ["Hf", 0.1293, 0.3066, 0.1877], ["O", 0.2134, 0.4633, 0.2442], ["O", 0.1013, 0.76, 0.1214], ["Y", 0.6459, 0.1504, 0.0082], ["Y", 0.61, 0.183, 0.4682], ["O", 0.4634, 0.7201, 0.8794], ["O", 0.2945, 0.4683, 0.8222], ["O", 0.8755, 0.6695, 0.4783], ["O", 0.7878, 0.1986, 0.5615], ["Y", 0.3777, 0.1154, 0.2288], ["Hf", 0.1728, 0.7635, 0.4632], ["O", 0.8443, 0.4663, 0.9849], ["Y", 0.9089, 0.8691, 0.7247], ["O", 0.6318, 0.5372, 0.8472], ["O", 0.3099, 0.7608, 0.6096], ["Y", 0.4377, 0.8917, 0.0225], ["O", 0.8356, 0.9893, 0.8518], ["Hf", 0.9282, 0.7148, 0.3018], ["O", 0.188, 0.1474, 0.2325], ["Hf", 0.6155, 0.9558, 0.2561], ["Hf", 0.91, 0.2659, 0.4435], ["O", 0.4267, 0.4777, 0.0273], ["Hf", 0.6363, 0.3718, 0.7586], ["Hf", 0.1112, 0.0122, 0.5408], ["Hf", 0.712, 0.7582, 0.5098], ["O", 0.5877, 0.3444, 0.5905], ["O", 0.5804, 0.8116, 0.6242], ["O", 0.0832, 0.843, 0.6145], ["O", 0.7619, 0.7063, 0.7122], ["Hf", 0.5692, 0.6838, 0.751], ["O", 0.4908, 0.0751, 0.6127], ["O", 0.7619, 0.7891, 0.3249], ["Y", 0.9369, 0.555, 0.62], ["O", 0.2888, 0.1678, 0.866], ["O", 0.0882, 0.871, 0.8545], ["O", 0.8249, 0.9009, 0.5479], ["O", 0.6608, 0.3185, 0.1112], ["Hf", 0.3353, 0.6056, 0.9532], ["O", 0.2515, 0.9441, 0.4569], ["O", 0.0031, 0.25, 0.8304], ["O", 0.0597, 0.3101, 0.3509], ["O", 0.6299, 0.6029, 0.4481], ["O", 0.986, 0.5923, 0.8218], ["O", 0.9705, 0.3368, 0.1217], ["O", 0.7476, 0.0104, 0.1031], ["Y", 0.4872, 0.4632, 0.4728], ["O", 0.1339, 0.6025, 0.5815], ["O", 0.0495, 0.8687, 0.3806], ["O", 0.4861, 0.2811, 0.8294], ["O", 0.7248, 0.0708, 0.3483], ["O", 0.5682, 0.8222, 0.3907]]}, "run_times": ["r²SCAN and HSE06 on the channel's crystal in our DFT code (4 atoms): 11 s on 16 vCPUs (Intel Xeon).", "melt, quench and vibrations of the glass with PET-MAD, 6 runs (98 atoms): 840 to 2,574 s each on 4 vCPUs (AMD EPYC, Intel Xeon).", "r²SCAN relaxation of the glass in our DFT code, 6 runs (98 atoms): 110 to 1,325 s each on 16 vCPUs (AMD EPYC, Intel Xeon).", "levels of the glass in our DFT code, once with HSE06 and twice with dielectric-dependent PBE0, 6 runs (98 atoms): 412 to 1,794 s each on 16 vCPUs (AMD EPYC, Intel Xeon).", "melt and quench of the insulator on the channel with PET-MAD, 10 runs (275 atoms): 1,444 to 4,737 s each on 16 vCPUs (AMD EPYC).", "r²SCAN relaxation of the stack in our DFT code, 10 runs (365 atoms): 438 to 1,143 s each on 16 vCPUs (AMD EPYC, Intel Xeon)."]}